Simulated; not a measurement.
{"formula": "Mg8RhPd2", "space_group": "Immm", "property": "Bader charges", "method": {"name": "r²SCAN, with Bader's analysis of the density", "program": "our DFT code", "known_error": "In our tests on over 100 crystals, our DFT code's and VASP's mean charges of an element differed by 0.01 e in the median, and by about 0.3 e at most, in perchlorates, where our DFT code's match a calculation with all the electrons."}, "notes": ["Sites are numbered by element in the order of the structure's list, and are given only where an element's atoms differ by 0.05 e or more.", "A Bader charge is not an oxidation state: in a salt it's usually smaller, and in an alloy it also counts how the atoms share the space.", "Our own script averages the atoms' charges, and gives any maximum of the density on a bond between two like atoms of a non-metal or metalloid to those atoms.", "Electrons between the atoms, as in an electride, count as an atom's unless the density has a maximum there."], "values": {"mean_charges_e": {"Mg": 1.45, "Rh": -4.59, "Pd": -3.5}, "charges_of_unlike_sites_e": {"Mg1": 1.39, "Mg2": 1.47, "Mg3": 1.47}, "mean_basin_volumes_Å3": {"Mg": 7.2, "Rh": 52.4, "Pd": 45.0}}, "structure": {"cell": {"a": 4.391, "b": 7.397, "c": 12.302}, "sites": [["Mg", "4g", 0, 0.3093, 0], ["Mg", "4i", 0, 0, 0.1392], ["Mg", "8l", 0, 0.2196, 0.3449], ["Rh", "2b", 0, 0.5, 0.5], ["Pd", "4j", 0.5, 0, 0.3018]], "relaxed_in": "r²SCAN", "starting_structure": "a calculated one from the Alexandria database"}, "ground_state": {"method": "r²SCAN", "program": "our DFT code", "energy_above_hull_meV_per_atom": 23, "magnetic_order": "none"}, "run_times": {"this_property": ["Our DFT code, r²SCAN single point with Bader charges (11 atoms, 480 k-points): 35 s on 4 vCPUs (AMD EPYC)."]}}